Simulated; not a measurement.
{"formula": "GeSiS3", "space_group": "P2_1/c", "property": "point defect", "of": {"defect": "N on S's site", "site": ["S", "4e", 0.2169, 0.5296, 0.4398]}, "method": {"name": "r²SCAN+rVV10 supercell at one k-point, searched from several starting structures in PBEsol, corrected for its size, and set against HSE06's band edges", "program": "VASP 6.6.1, with our DFT code for the band edges and the permittivity, and pydefect 0.10.1 for the correction", "known_error": "Twenty-four acceptors' levels were 0.26 eV from measured ones on average, and mostly too deep, and localised holes were up to 0.8 eV too deep; formation energies were 0.5 eV off for Schottky and Frenkel pairs, nearly all in halides, and a like calculation of neutral oxygen vacancies was 0.8 eV off."}, "notes": ["The remaining notes are on the crystal's structure and ground state.", "The gap in r²SCAN+rVV10 is typically 20 to 30% too narrow, by our tests."], "caution": "Some of these results are doubtful; see the notes after them.", "values": {"host_band_gap_eV": 2.9, "stable_charges": [1, 0, -1], "transition_levels": [{"charges": "+1/0", "above_valence_band_eV": null, "below_conduction_band_eV": null}, {"charges": "0/-1", "above_valence_band_eV": 0.99, "below_conduction_band_eV": 1.91, "kind": "hole localised at the defect"}], "formation_energy_with_fermi_level_at_valence_band_top_eV": {"+1": 1.83, "0": 1.9, "-1": 2.89}, "formation_energy_with_fermi_level_in_mid_gap_eV": 1.44, "growth_for_these_energies": {"favours_the_defect": "most", "chemical_potentials_from_elements_at_0_K_eV": {"N": -1.55, "S": -0.6}, "in_equilibrium_with": ["the phases into which the crystal would decompose, in its place", "elemental Ge", "solid SiS₂ from the Materials Project", "solid GeSiS₄ from Alexandria", "solid Si₃N₄ from the Materials Project"]}, "unpaired_electrons": {"+1": 0, "0": 1, "-1": 0}}, "structure": {"cell": {"a": 7.05, "b": 10.491, "c": 6.562, "beta": 107.14}, "sites": [["Ge", "4e", 0.1244, 0.0429, 0.2774], ["Si", "4e", 0.3083, 0.7245, 0.4861], ["S", "4e", 0.0492, 0.664, 0.9], ["S", "4e", 0.2169, 0.5296, 0.4398], ["S", "4e", 0.5084, 0.7355, 0.8039]], "relaxed_in": "r²SCAN+rVV10", "starting_structure": "a calculated one from the Alexandria database"}, "ground_state": {"method": "r²SCAN+rVV10", "program": "our DFT code", "energy_above_hull_meV_per_atom": 26, "magnetic_order": "none"}, "notes_on_the_results": {"notes": ["Charges from +1 to −1 were calculated, in a supercell of 60 atoms whose images lie 10.5 Å apart. There, at one mean-value k-point, away from Γ, VASP relaxed eleven defect structures with PBEsol, and then, with r²SCAN+rVV10, the best at each charge that the defect held. A relaxation stops, often at its first step in the second functional, once it is predicted to gain under 4 meV more in the first or 8 meV in the second, and that gain is counted. One that runs out of steps may have up to 50 meV left. The size correction (after Kumagai and Oba) uses a static permittivity of 5.9 to 14.5 by axis. Of three sites it is on the one that is lowest at a charge of −1, by 0.10 and 0.25 eV in PBEsol. Its other charges were started only there, and on another site its levels may differ.", "Aligned by the mean electrostatic potential, HSE06's valence-band top lies 0.27 eV below r²SCAN+rVV10's, and its conduction-band bottom 0.30 eV above r²SCAN+rVV10's, whose gap is 2.33 eV with the supercell's settings. Unless it is said below, a deep level stays put while those edges move, so its depth changes by that edge's shift.", "The level (+1/0) isn't settled, since if the localised hole comes out too deep, it comes out too near the valence band. The crossing (+1/−1) doesn't depend on that, and lies 0.53 eV above the valence-band top. At the level (0/−1) the hole is localised on a single Ge (one with 1 N and 2 S neighbours). Its energy is taken from the orbital that it empties, in the distorted cell with that orbital filled, since r²SCAN would spread it out, and moves with the valence-band top from r²SCAN to HSE06. In our tests holes that spread this far over their neighbours came out 0.2 to 0.3 eV too deep in a cell of the usual size.", "At a charge of −1, it has 1 Si at 1.69 Å and 2 Ge at 1.94 Å, where S had 1 Si at 2.14 Å and 2 Ge at 2.41 to 2.60 Å, and lies 0.7 Å off the site. At a charge of +1, it has 1 Si at 1.72 Å and 2 Ge at 1.82 to 2.02 Å, where S had 1 Si at 2.14 Å and 2 Ge at 2.41 to 2.60 Å, and lies 0.5 Å off the site, and one Ge atom has moved 0.9 Å towards the defect's site. At a charge of 0 the defect has the localised hole. 39% of its orbital is on one Ge, with 27% in all on two S and 13% on one N nearby. The Ge's bond to N, of 1.94 Å, shortens by 0.08 Å, and its 2 bonds to S, of 2.54 to 2.57 Å, shorten by between 0.17 and 0.20 Å. The Ge moves 0.28 Å relative to those neighbours.", "These energies put the crystal 26 meV per atom above its competing phases of other formulas, which is within the functional's error, so it is taken as level with them, which narrows the chemical potentials' range or fixes them.", "The following capture's numbers are only for information, and aren't settled, since the carrier is loosely trapped, and in GaN such a one's emission came out 0.8 eV too low. At a charge of 0 the defect can capture an electron from the conduction-band bottom, which frees 1.91 eV. The atoms then move, by 3.6 amu^½ Å in mass-weighted distance, and give 0.61 eV to phonons, so the emission peaks at 1.30 eV. Of that relaxation, 0.14 eV is the correction for the cell's size, mostly for the ions' polarisation beyond it. The motion and its forces are only those within the cell. By the forces that set off that motion, the phonons' mean energy is 47 meV, and so the Huang–Rhys factor is 13. That makes the band 0.40 eV wide at half its height in the cold, and 0.47 eV at 300 K. The two states' parabolas cross 0.69 eV up, which is the classical barrier to capture without light. Any error in HSE06's gap passes into these energies.", "By this method a hole also traps itself in the perfect crystal, by perhaps 0.18 eV, so no more than the rest of its depth binds it to the defect.", "These numbers aren't settled, and are only for information. Counted from the valence-band top, the runs put the level (+1/0) at 0.07 eV.", "N₂ is taken as no richer than at 1000 K and 1 bar, and all else is at 0 K. With the Fermi level less than 0.01 eV below the conduction-band bottom its energy is below zero, so it would form until it had pushed the Fermi level back.", "Only the nearest neighbours are listed, so longer bonds may be left out. HSE06 often makes so wide a gap too narrow, by a few tenths of an eV or, in the widest, by over 2 eV, so levels may lie further from one edge or both than is given, and one just inside the true gap may be missed. The edges' error also passes into the formation energies of charged states, and of those with a shallow or localised carrier."]}, "run_times": {"this_property": ["Our DFT code, r²SCAN single point, 2 runs (20 atoms): 10 s (24 k-points) and 17 s (90 k-points) on 4 vCPUs (Intel Xeon 6975P-C).", "Our DFT code, r²SCAN single point with band energies, 3 runs (20 atoms, 24 k-points): from 11 s (bands at 17 k-points) to 36 s (bands at 78 k-points) on 4 vCPUs, summing to 65 s.", "Our DFT code, r²SCAN single point with band energies (20 atoms, 48 k-points, bands at 4 k-points): 3 s on one H100 GPU.", "Our DFT code, HSE06 single point with band energies (20 atoms, 24 k-points, bands at 2 k-points): 3.9 min on 16 vCPUs (AMD EPYC).", "Our DFT code, r²SCAN DFPT Γ-point phonons, permittivity and Born charges with their ground state (20 atoms, 32 k-points, further k-points of its own for the field's response): 2.5 min on 4 vCPUs (AMD EPYC 9R45).", "pydefect, finite-size charge corrections, 18 runs: 2 to 5 s each on 4 vCPUs (AMD EPYC), summing to 57 s.", "Its runs, timed or not, include those on the perfect crystal, and any on an element, but not those behind its hull of competing phases."]}}